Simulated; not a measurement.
{"formula": "WO3", "space_group": "P-42_1m", "property": "Seebeck coefficient against doping and temperature", "of": {"carriers": "electrons"}, "method": {"name": "Boltzmann equation at a constant relaxation time, on r²SCAN's bands with spin–orbit coupling", "program": "The DFT code and BoltzTraP2 26.3.1"}, "notes": ["BoltzTraP2 interpolated the bands from 184 k-points that symmetry leaves distinct, and misses further points near the edges by about 1 meV.", "Each mass is that of one parabolic band with as many electrons and the same conductivity or Seebeck coefficient.", "While one sign of carrier conducts, the coefficient depends on how the relaxation time changes with energy, and not on its length. The second set of values has scattering in proportion to the density of states, which in doped crystals missed measurements by more, nearly always falling short, and sometimes had the wrong sign.", "The highest power factor is sought among the dopings of 10¹⁷ to 10²¹ per cm³ that give the coefficient the carriers' own sign, and leave the Fermi level within 0.5 eV of the gap.", "Doping only moves the Fermi level in the static crystal's bands, which is crude at 10²¹ per cm³. Phonon drag and polarons are left out, and whether the crystal can be so doped or so heated isn't calculated.", "The remaining notes are on the crystal's structure and ground state.", "The gap in r²SCAN is typically 20 to 30% too narrow, by our tests."], "caution": "Some of these results are doubtful; see the notes after them.", "values": {"net_doping_per_cm3": [1e+18, 1e+19, 1e+20, 1e+21], "seebeck_coefficient_microvolt_per_K": {"300 K": [-495, -302, -136, -20], "600 K": [-588, -390, -199, -43], "900 K": [-631, -433, -237, -68]}, "seebeck_coefficient_with_scattering_by_density_of_states_microvolt_per_K": {"300 K": [-413, -224, -97, -12], "600 K": [-536, -341, -168, -21], "900 K": [-594, -397, -208, -32]}, "seebeck_coefficient_by_axis_microvolt_per_K": {"a": {"300 K": [-496, -303, -136, -20], "600 K": [-588, -391, -199, -42], "900 K": [-631, -433, -237, -65]}, "c": {"300 K": [-422, -227, -58, -69], "600 K": [-508, -311, -131, -253], "900 K": [-638, -446, -287, -319]}}, "conductivity_over_relaxation_time_1e18_per_ohm_m_s": {"300 K": [0.07, 0.7, 6.8, 57], "600 K": [0.067, 0.67, 6.6, 56], "900 K": [0.065, 0.65, 6.4, 55]}, "conductivity_over_relaxation_time_by_axis_1e18_per_ohm_m_s": {"a": {"300 K": [0.1, 1.0, 10, 86], "600 K": [0.1, 1.0, 9.9, 84], "900 K": [0.097, 0.97, 9.5, 81]}, "c": {"300 K": [0.0026, 0.024, 0.13, 0.37], "600 K": [0.0013, 0.013, 0.092, 0.81], "900 K": [0.001, 0.01, 0.087, 1.9]}}, "undoped_seebeck_coefficient_microvolt_per_K": {"900 K": -569}, "undoped_seebeck_coefficient_with_scattering_by_density_of_states_microvolt_per_K": {"900 K": -875}, "undoped_seebeck_coefficient_by_axis_microvolt_per_K": {"a": {"900 K": -599}, "c": {"900 K": 870}}, "undoped_conductivity_over_relaxation_time_1e18_per_ohm_m_s": {"900 K": 0.0013}, "undoped_conductivity_over_relaxation_time_by_axis_1e18_per_ohm_m_s": {"a": {"900 K": 0.0019}, "c": {"900 K": 7.7e-05}}, "undoped_carriers_of_each_sign_per_cm3": {"900 K": 1.6e+16}, "fermi_level_above_the_conduction_band_bottom_eV": {"300 K": [-0.08, -0.01, 0.07, 0.37], "600 K": [-0.22, -0.1, 0.04, 0.36], "900 K": [-0.38, -0.2, 0.0, 0.35]}, "conductivity_mass_in_electron_masses": {"300 K": [0.4, 0.4, 0.41, 0.49], "600 K": [0.42, 0.42, 0.42, 0.5], "900 K": [0.43, 0.44, 0.44, 0.51]}, "seebeck_mass_in_electron_masses": {"300 K": [1.0, 1.0, 1.1, 0.68], "600 K": [1.0, 1.0, 1.0, 0.72], "900 K": [0.97, 0.96, 0.94, 0.78]}, "highest_power_factor_over_relaxation_time_1e10_W_per_m_K2_s": {"300 K": 13, "600 K": 27, "900 K": 41}, "doping_at_that_power_factor_per_cm3": {"300 K": 1e+20, "600 K": 2e+20, "900 K": 2e+20}, "seebeck_coefficient_at_that_power_factor_microvolt_per_K": {"300 K": -133, "600 K": -159, "900 K": -164}, "gap_of_these_bands_eV": 1.56}, "structure": {"cell": {"a": 7.563, "c": 3.901}, "sites": [["W", "4e", 0.2309, 0.7309, 0.0599], ["O", "4e", 0.2437, 0.7437, 0.5093], ["O", "8f", 0.0057, 0.2509, 0.005]], "relaxed_in": "r²SCAN", "starting_structure": "a calculated one from the Materials Project"}, "ground_state": {"method": "r²SCAN", "program": "dft", "energy_above_hull_meV_per_atom": 0, "magnetic_order": "none"}, "notes_on_the_results": {"notes": ["The bands have a gap of 1.56 eV, against a gap of 1.63 eV without spin–orbit coupling.", "Within 0.3 eV of their bottom, the conduction bands have minima at Γ (one valley).", "The undoped values hang on the gap, and the coefficient above all on the assumption that electrons and holes have the same relaxation time. At 900 K they hold only for a perfect crystal, since a real one's defects can outnumber so few carriers. At 900 K the coefficient can be tens of μV/K off, since the sums count no state over 18 kT from the Fermi level. At 300 and 600 K the gap is too wide for the sums to give them.", "The values without an axis are for grains of all orientations side by side. It can conduct under 5% as well along c as it does at best, so the coefficient there is of little use."], "on_the_method": {"known_error": "In our only tests with gaps over 1 eV in r²SCAN, on three oxides and TiCoSb, whose gaps reach 2.2 eV, it fell short of all 14 measured coefficients, typically by a third."}}, "run_times": {"this_property": ["r²SCAN+SOC single point with band energies, 3 runs (16 atoms, 54 k-points): from 20 s (bands at 30 k-points) to 43 s (bands at 95 k-points) on 16 vCPUs (AMD EPYC), summing to 97 s.", "BoltzTraP2, band interpolation and Boltzmann transport (16 atoms, 34 bands, 184 irreducible k-points): 6 s on 4 vCPUs (AMD EPYC).", "BoltzTraP2, band interpolation and search for valleys (16 atoms, 34 bands, 184 irreducible k-points): 3 s on 4 vCPUs (AMD EPYC).", "Together these used 26 vCPU-minutes."]}}